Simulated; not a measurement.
{"formula": "Hf2ZrNi2Pt2As4", "space_group": "Pm", "property": "Bader charges", "method": {"name": "r²SCAN, with Bader's analysis of the density", "program": "our DFT code", "known_error": "In our tests on over 100 crystals, our DFT code's and VASP's mean charges of an element differed by 0.01 e in the median, and by about 0.3 e at most, in perchlorates, where our DFT code's match a calculation with all the electrons."}, "notes": ["Sites are numbered by element in the order of the structure's list, and are given only where an element's atoms differ by 0.05 e or more.", "A Bader charge is not an oxidation state: in a salt it's usually smaller, and in an alloy it also counts how the atoms share the space.", "Our own script averages the atoms' charges, and gives any maximum of the density on a bond between two like atoms of a non-metal or metalloid to those atoms.", "Electrons between the atoms, as in an electride, count as an atom's unless the density has a maximum there.", "The values leave out spin–orbit coupling."], "structure": {"cell": {"a": 6.524, "b": 3.867, "c": 7.419, "beta": 90.13}, "sites": [["Hf", "1a", 0, 0, 0], ["Hf", "1b", 0.4452, 0.5, 0.5014], ["Zr", "1a", 0.5164, 0, 0.1273], ["Ni", "1a", 0.6042, 0, 0.7583], ["Ni", "1b", 0.3661, 0.5, 0.8635], ["Pt", "1a", 0.1427, 0, 0.3906], ["Pt", "1b", 0.8087, 0.5, 0.2525], ["As", "1a", 0.2304, 0, 0.7133], ["As", "1a", 0.749, 0, 0.4679], ["As", "1b", 0.2266, 0.5, 0.1645], ["As", "1b", 0.7316, 0.5, 0.9009]], "relaxed_in": "r²SCAN", "starting_structure": "a calculated one from the Open Quantum Materials Database"}, "values": {"mean_charges_e": {"Hf": 1.75, "Zr": 1.66, "Ni": -0.2, "Pt": -0.9, "As": -0.74}, "charges_of_unlike_sites_e": {"Hf1": 1.69, "Hf2": 1.81, "Pt1": -0.8, "Pt2": -1.0, "As1": -0.63, "As2": -0.56, "As3": -0.99, "As4": -0.78}, "mean_basin_volumes_Å3": {"Hf": 13.5, "Zr": 13.2, "Ni": 12.6, "Pt": 21.0, "As": 20.0}}, "ground_state": {"method": "r²SCAN", "program": "our DFT code", "energy_above_hull_meV_per_atom": 88, "magnetic_order": "none"}, "run_times": {"this_property": ["Our DFT code, r²SCAN single point with Bader charges (11 atoms, 480 k-points): 37 s on 16 vCPUs (AMD EPYC)."]}}